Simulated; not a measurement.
{"formula": "Nb3Al", "space_group": "Pm-3n", "property": "the elastic constants, and the bulk, shear and Young's moduli, in a hybrid", "method": {"name": "small strains in a hybrid, starting from the crystal as relaxed in HSEsol", "program": "dft", "run_in": "HSEsol", "as_run": ["The DFT code strained the relaxed crystal in HSEsol. Its stresses are corrected for a coarse k-mesh by runs of r²SCAN. r²SCAN has next to no gap there, so a second coarse mesh checks that correction."], "in_general": "The crystal is strained slightly along each independent direction, in the hybrid that relaxed it and its own magnetic order. Each cell's atoms are relaxed on a coarse k-mesh, and r²SCAN's change of stress on a fine one corrects for that, except in a magnetic or correlated insulator, or where a strain nearly closes r²SCAN's gap. The moduli are Hill's means at 0 K. The DFT code relaxes the crystal and each strained cell's atoms, and gives the stresses. Our own scripts combine them and fit the constants.", "caveats": ["Those differ slightly, which adds to the error of any difference between the runs, and can by itself fail a check."]}, "caution": "Some of these results are doubtful; see the notes after them.", "structure": {"cell": {"a": 5.128}, "sites": [["Nb", "6c", 0.25, 0, 0.5], ["Al", "2a", 0, 0, 0]], "relaxed_in": "HSEsol", "starting_structure": "a calculated one from the Materials Project"}, "values": {"bulk_modulus_in_GPa": 183, "shear_modulus_in_GPa": 22, "Young's_modulus_in_GPa": 64}, "notes_on_the_results": {"notes": ["The DFT code strained the relaxed crystal in HSEsol. Its stresses are corrected for a coarse k-mesh by runs of r²SCAN. r²SCAN has next to no gap there, so a second coarse mesh checks that correction.", "Elastic constants in GPa (atoms relaxed under strains of about 2%): C₁₁ = 280, C₁₂ = 134, C₄₄ = 7.0.", "A polycrystal, by Hill's mean: bulk modulus 183 GPa, shear modulus 22.2 GPa, Young's modulus 64.1 GPa, Poisson's ratio 0.44. The crystal is so anisotropic that the mean is only a rough guide, since Reuss's and Voigt's bounds put the shear modulus between 11.0 and 33.4 GPa.", "A strain moves atoms by up to 0.07 Å, so a constant may depend on the strain's size.", "With 128 k-points on the coarse mesh in place of 125, the bulk and shear moduli are 182 and 21.5 GPa, and single strains' stiffnesses move by up to 8%.", "Held at HSEsol's lattice and not its own, and with its atoms relaxed, r²SCAN gives a bulk modulus of 190 GPa and a shear modulus of 41.4 GPa."], "on_the_method": {"caveats": ["With 128 k-points on the coarse mesh in place of 125, the bulk and shear moduli are 182 and 21.5 GPa, and single strains' stiffnesses move by up to 8%."]}}, "run_times": {"this_calculation": ["r²SCAN relaxation in a fixed cell for the elastic constants, 3 runs (8 atoms, 13×13×13 k-mesh): from 5 s (1 step) to 1.9 min (6 steps) on 16 vCPUs, summing to 3.1 min.", "HSEsol relaxation in a fixed cell for the elastic constants, 2 runs (8 atoms, 5×5×5 k-mesh, 5 steps): 2.6 to 3.4 min each on 16 vCPUs (Intel Xeon).", "r²SCAN single point for the elastic constants, 4 runs (8 atoms): from 8 s (5×5×5 k-mesh) to 10 s (128 k-points) on 4 vCPUs (AMD EPYC), summing to 34 s.", "r²SCAN single point for the elastic constants, 2 runs (8 atoms, 13×13×13 k-mesh): 13 to 16 s each on 16 vCPUs (Intel Xeon).", "HSEsol single point for the elastic constants, 2 runs (8 atoms, 128 k-points): 43 to 70 s each on 16 vCPUs.", "Together these used 3.1 vCPU-hours."]}}